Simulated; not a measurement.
{"formula": "CaMgPt2Ga2", "space_group": "P-3m1", "property": "optical response and colour of a metal", "method": {"name": "r²SCAN", "program": "dft", "known_error": "In our tests on 21 metals, its reflectance near 633 nm missed the measured one by 4 percentage points in the median, but by 19 to 28 in copper, TiN and AuAl₂, and in an earlier test by 38 in VN."}, "notes": ["The spectrum is that of independent particles, without local fields or spin–orbit coupling. The free electrons' damping isn't calculated, but taken as 0.1 eV. The transitions between bands are smeared by 0.1 eV, and their lifetimes, which would smooth peaks and dips, are left out.", "The lowest plasmon is taken as the first energy at which ε₁ rises through zero with an ε₂ under 2, or under 5 if that zero is sharp. The strongest peak of energy loss can lie far higher. Over 8 eV ε₁ often grazes zero, so the plasmon can be many eV wide, and another zero could have counted. Its energy hasn't been tested against measurement."], "structure": {"cell": {"a": 4.347, "c": 6.921}, "sites": [["Ca", "1a", 0, 0, 0], ["Mg", "1b", 0, 0, 0.5], ["Pt", "2d", "1/3", "2/3", 0.3041], ["Ga", "2d", "1/3", "2/3", 0.7014]], "relaxed_in": "r²SCAN", "starting_structure": "a calculated one from the Alexandria database"}, "values": {"unscreened_plasma_energy_of_free_electrons_eV": 6.39, "least_unscreened_plasma_energy_over_polarisations_eV": 4.23, "polarisation_of_plasmon_and_onset": "across c", "lowest_plasmon_eV": 13.77, "interband_onset_eV": null, "reflectance_percent": {"450 nm": 44, "550 nm": 67, "633 nm": 60, "650 nm": 60}, "permittivity_at_633_nm": {"ε1": -6.3, "ε2": 13}, "dip_in_reflectance": {"wavelength_nm": 410, "reflectance_percent": 34}, "interband_ε2": {"0.5 eV": 18, "0.75 eV": 21, "1 eV": 22, "1.25 eV": 11, "1.5 eV": 12, "2 eV": 12, "3 eV": 7.3, "5 eV": 5.3}, "plasmonic_quality_−ε1/ε2_at_633_nm": 0.5, "colour_CIELAB": {"L*": 84, "a*": -9, "b*": 17, "C*": 20}, "sunlight_absorbed_by_an_opaque_piece_percent": 34, "daylight_through_a_10_nm_film_percent": 37, "width_of_hyperbolic_range_eV": 0.0, "absorption_of_a_small_sphere_in_water_um2_per_um3": {"400 to 700 nm": 29, "700 to 1350 nm": 5.0}, "mean_interband_ε2_from_800_to_2500_nm": 17}, "ground_state": {"method": "r²SCAN", "program": "dft", "energy_above_hull_meV_per_atom": 0, "magnetic_order": "none"}, "notes_on_the_results": {"notes": ["A reflectance is a flat surface's at normal incidence, and the colour is that of its mirror reflection in daylight. They and ε are means over polarisations. The film is free-standing, and the sunlight is AM1.5G. The sphere is far smaller than the wavelength, and a value for a range is a mean over photon energy. The dip is the lowest clear local minimum from 390 to 750 nm, and its place is only rough.", "The crystal is so anisotropic that the film is calculated from the whole tensor of ε, and not from its mean. The film's value is the daylight that passes through flat grains which are much wider than the wavelength, averaged over all their orientations, for unpolarised light that falls face on. A single crystal 10 nm thick would pass 34 to 43%, depending on its orientation. A film whose grains are far smaller than its thickness would pass 36%, by Bruggeman's effective medium. We haven't tested either model of the grains against a measured film, and grains of a size between them can give a value outside both.", "The free electrons' plasma energy is 6.39 eV (7.2 across c and 4.2 along c). The plasmon is given for light polarised across c, where the crystal conducts best. That polarisation's ε₁ first rises through zero at 3.00 eV, but with an ε₂ of 4.8 that is too damped to count as a plasmon. With such a loss a zero counts only if its width is under a fifth of its energy, and this one's width is 0.89 eV. The lowest zero that is sharp, or has little loss, is the plasmon at 13.77 eV.", "Up to 8 eV, the mean ε₂ of the transitions between bands has a local peak of 9.1 at 3.3 eV. For light polarised across c, the ε₂ of the transitions between bands is already over 1 at 0.3 eV, the lowest energy that is looked at, so no onset is given. A clear window, in which it stays under 1 just above the plasmon, is looked for only where the plasmon lies under 5 eV.", "At 633 nm, by axis, ε is −12 + 13i across c and 5.7 + 13i along c. Depending on the polarisation, it reflects 70% across c and 41% along c, a contrast of 29 points.", "Between 0.5 and 5 eV, a small sphere of it in water absorbs with its most prominent peak at 2.64 eV, where its cross-section for each volume is 55 μm² per μm³ and ε is −3.5 + 3.8i for the polarisation that absorbs most. By 5 eV that cross-section has risen further, to 74. The sphere's plasmon needs ε₁ near −3.5 and a small ε₂.", "From 1.11 eV to 3.00 eV, ε₁ is negative for one polarisation and positive for another, and that is the widest of several such stretches. But to count as hyperbolic it has to be larger in size than ε₂ in both, and no such range is 0.05 eV wide. Within that stretch it comes nearest at 1.36 eV, where ε is −30 + 12i across c and 10 + 12i along c."]}, "run_times": {"this_property": ["r²SCAN single point with independent-particle optics (6 atoms, 700 k-points, 49 empty bands, k·p interpolation between the k-points): 24 min on 4 vCPUs (AMD EPYC)."]}}